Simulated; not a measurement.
{"formula": "Ge3F8", "space_group": "P2_1/c", "property": "point defect", "of": {"defect": "Cl on F's site", "site": ["F", "4e", 0.0159, 0.5602, 0.3623]}, "method": {"name": "r²SCAN+rVV10 supercell at one k-point, searched from several starting structures in PBEsol, relaxed in VASP, given its energies by single points in our DFT code, corrected for its size, and set against HSE06's band edges", "program": "VASP 6.6.1 for the supercells' structures, with our DFT code for their energies, our DFT code for the band edges and the permittivity, and pydefect 0.10.1 for the correction", "known_error": "This sort of defect wasn't checked systematically, but donors' levels deeper than 0.1 eV were 0.4 eV from measured ones on average, and anion vacancies' 0.6 eV; formation energies were 0.5 eV off for Schottky and Frenkel pairs, nearly all in halides, and a like calculation of neutral oxygen vacancies was 0.8 eV off. All those tests but the oxygen vacancies' had VASP's energies for the supercells, and not our DFT code's. The cells weren't relaxed again in our DFT code, which would usually change the energies only slightly."}, "notes": ["Charges from +2 to −2 were calculated, in a supercell of 88 atoms whose images lie 10.1 Å apart. There, at one mean-value k-point, away from Γ, VASP relaxed 20 defect structures with PBEsol, and then, with r²SCAN+rVV10, the best at each charge that the defect held. A relaxation stops, often at its first step in the second functional, once it is predicted to gain under 4 meV more in the first or 8 meV in the second, and that gain is counted. One that runs out of steps may have up to 50 meV left. The size correction (after Kumagai and Oba) uses a static permittivity of 6 to 34 by axis. Of three sites it is on the one that is lowest at a charge of 0, by 0.16 and 0.34 eV in PBEsol. Its other charges were started only there, and on another site its levels may differ. Of the four sites that F has, only three were calculated.", "The remaining notes are on the crystal's structure and ground state.", "The gap of a halide in r²SCAN+rVV10 is typically 25 to 35% too narrow, by our tests."], "structure": {"cell": {"a": 4.86, "b": 5.038, "c": 12.606, "beta": 111.89}, "sites": [["Ge", "2a", 0, 0, 0], ["Ge", "4e", 0.3748, 0.0926, 0.3317], ["F", "4e", 0.0159, 0.5602, 0.3623], ["F", "4e", 0.219, 0.6952, 0.0584], ["F", "4e", 0.3317, 0.1867, 0.0375], ["F", "4e", 0.4127, 0.0799, 0.752]], "relaxed_in": "r²SCAN+rVV10", "starting_structure": "a calculated one from the Materials Project"}, "values": {"host_band_gap_eV": 5.88, "stable_charges": [2, 0, -2], "transition_levels": [{"charges": "+2/0", "above_valence_band_eV": 1.73, "below_conduction_band_eV": 4.14}, {"charges": "0/-2", "above_valence_band_eV": 3.55, "below_conduction_band_eV": 2.32}], "formation_energy_with_fermi_level_at_valence_band_top_eV": {"+2": -2.83, "+1": -0.42, "0": 0.64, "-2": 7.74}, "formation_energy_with_fermi_level_in_mid_gap_eV": 0.64, "growth_for_these_energies": {"favours_the_defect": "most", "chemical_potentials_from_elements_at_0_K_eV": {"Cl": -1.44, "F": -3.33}, "in_equilibrium_with": ["elemental Ge", "solid GeCl₄ from the Materials Project"]}}, "ground_state": {"method": "r²SCAN+rVV10", "program": "our DFT code", "energy_above_hull_meV_per_atom": 0, "magnetic_order": "none"}, "notes_on_the_results": {"notes": ["Aligned by the mean electrostatic potential, HSE06's valence-band top lies 0.44 eV below r²SCAN+rVV10's, and its conduction-band bottom 0.47 eV above r²SCAN+rVV10's, whose gap is 4.96 eV with the supercell's settings. Unless it is said below, a deep level stays put while those edges move, so its depth changes by that edge's shift.", "The formation energies and levels are from single points in our DFT code with r²SCAN+rVV10, at the same k-point, on the structures that VASP relaxed: the perfect cell's and the defect's at charges of +2, +1, 0, −1 and −2. The elements' energies are our DFT code's too, as the chemical potentials are. The structures, the spins and the orbitals that decide which states count are VASP's. So are r²SCAN's own gap and band edges above, and the energy by which the perfect crystal traps a carrier, which therefore compares only roughly with the energies here.", "The level (+2/0) takes more than one electron at once (negative U), and there the charge +1 lies 0.68 eV higher. The level (0/−2) takes more than one electron at once (negative U), and there the charge −1 lies 1.04 eV higher.", "At a charge of 0, it has 2 Ge at 2.22 to 2.69 Å, where F had 2 Ge at 1.79 to 2.48 Å, and lies 0.3 Å off the site. At a charge of +2, it has 1 Ge at 2.18 Å, where F had 1 Ge at 1.79 Å (of which 1 Ge is now 2.87 Å away), and lies 1.1 Å off the site, and 2 F atoms have moved 0.9 to 1.1 Å towards the defect's site. At a charge of −2, it has 3 Ge at 2.41 to 2.92 Å and 4 F at 2.80 to 2.93 Å, where F had 3 Ge at 1.79 to 3.04 Å and 4 F at 2.56 to 3.01 Å, and lies 0.4 Å off the site, and one F atom has moved 1.0 Å away from the defect's site.", "With the Fermi level at the valence-band top, the formation energy is 5.22 eV at a charge of −1. By these runs that charge is never stable.", "Cl₂ and F₂ are taken as no richer than at 1000 K and 1 bar, and all else is at 0 K. With the Fermi level less than 1.41 eV above the valence-band top, or less than 2.00 eV below the conduction-band bottom, its energy is below zero, so it would form until it had pushed the Fermi level back.", "By this method, the last hole at a charge of +2 is bound hardly more deeply, if at all, than one that traps itself in the perfect crystal, which gains 1.51 eV with its self-interaction avoided. So it may belong or pass to the host, and that charge may not be stable. An electron that might trap itself beside it wasn't sought. Only the nearest neighbours are listed, so longer bonds may be left out. HSE06 often makes so wide a gap too narrow, by a few tenths of an eV or, in the widest, by over 2 eV, so levels may lie further from one edge or both than is given, and one just inside the true gap may be missed. The edges' error also passes into the formation energies of charged states, and of those with a shallow or localised carrier."]}, "run_times": {"this_property": ["Our DFT code, r²SCAN single point (22 atoms, 32 k-points): 11 s on 4 vCPUs (AMD EPYC).", "Our DFT code, r²SCAN single point (22 atoms, 128 k-points): 10 s on 16 vCPUs (AMD EPYC).", "Our DFT code, r²SCAN single point with band energies, 3 runs (22 atoms, 32 k-points): from 8 s (bands at 27 k-points) to 13 s (bands at 91 k-points) on 16 vCPUs (AMD EPYC), summing to 31 s.", "Our DFT code, HSE06 single point with band energies (22 atoms, 18 k-points, bands at 3 k-points): 80 s on 16 vCPUs (AMD EPYC).", "Our DFT code, r²SCAN single point with band energies (22 atoms, 64 k-points, bands at 4 k-points): 3 s on one H100 GPU.", "Our DFT code, r²SCAN DFPT Γ-point phonons, permittivity and Born charges with their ground state (22 atoms, 32 k-points, further k-points of its own for the field's response): 2.0 min on 16 vCPUs (Intel Xeon).", "pydefect, finite-size charge corrections, 17 runs: 2 to 4 s each on 4 vCPUs (Intel Xeon), summing to 37 s.", "Our DFT code, r²SCAN+rVV10 single point, 6 runs (88 atoms, 1 k-point): from 36 s (charged cell) to 62 s (spin-polarised, charged cell) on 4 vCPUs (Intel Xeon), summing to 4.5 min.", "Our DFT code, r²SCAN+rVV10 single point with band energies (22 atoms, 64 k-points, bands at 4 k-points): 26 s on 4 vCPUs (Intel Xeon).", "Its runs, timed or not, include those on the perfect crystal, and any on an element, but not those behind its hull of competing phases."]}}